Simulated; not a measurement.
{"formula": "MgV6O5F19", "space_group": "P1", "property": "effective masses", "method": {"name": "r²SCAN+U+rVV10 without spin–orbit coupling or phonons, as the bare bands' conductivity masses, averaged over each edge's carriers at 300 K", "program": "The DFT code and BoltzTraP2 26.3.1"}, "notes": ["A carrier's mass is the harmonic mean over directions.", "The distance to the next band is the least at one k-point, among the states within 0.1 eV of the edge.", "The moments are held in their order, which a real crystal may have lost at 300 K. Another order, even of nearly the same energy, can halve or double a heavy mass.", "Values are capped at 50 mₑ. A heavier mass is only rough, and the interpolation's noise can make it far too light.", "These masses can depend strongly on the U, and with the same U two codes differed by a quarter in one of our tests. Real carriers in such a crystal may hop as small polarons, which are left out.", "The remaining notes are on the crystal's structure and ground state.", "In our tests on five chlorides and bromides, the gap in r²SCAN with a U was up to 1.5 eV too narrow. We have tested no fluoride, whose gap may be several eV too narrow.", "r²SCAN+U+rVV10 can choose the wrong magnetic order, or give one to a crystal that really has none.", "A U can give moments to a compound with one d electron that really has none, as it does the metal SrVO₃, and VO₂, whose ions really pair."], "caution": "Some of these results are doubtful; see the notes after them.", "structure": {"cell": {"a": 5.367, "b": 5.298, "c": 13.321, "alpha": 78.28, "beta": 90.05, "gamma": 89.66}, "sites": [["Mg", "1a", 0.0123, 0.0062, -0.0171], ["V", "1a", 0.2468, 0.4666, 0.4823], ["V", "1a", 0.3241, 0.1655, 0.1629], ["V", "1a", 0.324, 0.8523, 0.802], ["V", "1a", 0.7289, 0.9395, 0.4804], ["V", "1a", 0.757, 0.6445, 0.1639], ["V", "1a", 0.7567, 0.371, 0.801], ["O", "1a", 0.5429, 0.9505, 0.158], ["O", "1a", 0.4784, 0.5762, 0.799], ["O", "1a", 0.4804, 0.4385, 0.1659], ["O", "1a", 0.5432, 0.065, 0.8044], ["O", "1a", 0.5568, 0.6986, 0.474], ["F", "1a", 0.0375, 0.7836, 0.475], ["F", "1a", -0.031, 0.3715, 0.1558], ["F", "1a", 0.0492, 0.1303, 0.8296], ["F", "1a", 0.2269, 0.0716, 0.2886], ["F", "1a", 0.2582, 0.7756, 0.942], ["F", "1a", 0.28, 0.4638, 0.6118], ["F", "1a", 0.252, 0.2416, 0.0234], ["F", "1a", 0.2197, 0.9409, 0.6769], ["F", "1a", 0.273, 0.5464, 0.3503], ["F", "1a", 0.4486, 0.1707, 0.4898], ["F", "1a", 0.7413, 0.1022, 0.3533], ["F", "1a", 0.7999, 0.3886, 0.6727], ["F", "1a", 0.7572, 0.7387, 0.0214], ["F", "1a", 0.7524, 0.2704, 0.9436], ["F", "1a", 0.7996, 0.6324, 0.292], ["F", "1a", 0.7484, 0.9209, 0.6117], ["F", "1a", 0.9634, 0.2803, 0.4883], ["F", "1a", 0.966, 0.6403, 0.8121], ["F", "1a", 1.0485, 0.883, 0.1358]], "relaxed_in": "r²SCAN+U+rVV10 (U = 1 eV on V)", "starting_structure": "a calculated one from the Materials Project"}, "values": {"electron_mass_mₑ": 15, "electron_masses_by_direction_mₑ": {"along [1−10]": 5.1, "along [110]": "over 50", "normal to the ab plane": "over 50"}, "electron_mass_within_layers_mₑ": 9.9, "electron_density_of_states_mass_mₑ": 12, "effective_density_of_conduction_states_at_300_K_per_cm3": 1.1e+21, "distance_to_the_next_conduction_band_of_its_spin_eV": 0.0, "hole_mass_mₑ": 12, "hole_masses_by_direction_mₑ": {"at 3° from b": 4.6, "at 3° from a": 23, "normal to the ab plane": "over 50"}, "hole_mass_within_layers_mₑ": 7.7, "hole_density_of_states_mass_mₑ": 12, "effective_density_of_valence_states_at_300_K_per_cm3": 1e+21, "distance_to_the_next_valence_band_of_its_spin_eV": 0.02}, "ground_state": {"method": "r²SCAN+U+rVV10", "program": "dft", "energy_above_hull_meV_per_atom": 39, "magnetic_order": "antiferromagnetic"}, "notes_on_the_results": {"notes": ["Electrons: 5.07 mₑ along [1−10], 210 along [110] and 1300 normal to the ab plane, with a harmonic mean of 14.8. Within the layers the mass runs from 5.07 mₑ along [1−10] to 210 along [110], with a harmonic mean of 9.89, or 9.20 with the heavier counted as 50. Their density-of-states mass, with all bands and valleys, is 12.4 mₑ. At the edge's own wavevector, the next band of its spin lies 0.07 eV higher. Among the states within 0.1 eV of the edge, that vertical distance falls to zero.", "Holes: 4.63 mₑ at 3° from b, 23.2 at 3° from a and over 100000 normal to the ab plane, with a harmonic mean of 11.6. Within the layers the mass runs from 4.63 mₑ at 3° from b to 23.2 at 3° from a, with a harmonic mean of 7.72. Their density-of-states mass, with all bands and valleys, is 11.6 mₑ. At the edge's own wavevector, the next band of its spin lies 0.05 eV lower. Among the states within 0.1 eV of the edge, that vertical distance falls to about 0.02 eV.", "The gap of these bands, 1.37 eV, is well under HSE06's, 2.99, but HSE06 can overstate the gaps of such compounds, so either may be the nearer.", "The magnetic cell is twice as large as the crystal's primitive cell. That folds the bands, so the next band can be the same one, brought from another wavevector.", "The remaining notes are on the crystal's structure and ground state.", "The crystal's relaxation moved far from the starting structure."], "on_the_method": {"known_error": "We have no test on magnets or on bands as narrow as its electrons' and holes', whose masses depend strongly on the functional and the U, and whose real carriers often hop as small polarons."}}, "run_times": {"this_property": ["r²SCAN+U+rVV10 single point with band energies, 8 runs (62 atoms, 64 k-points, spin-polarised): from 2.2 min (bands at 2 k-points) to 8.9 min (bands at 160 k-points) on 16 vCPUs (AMD EPYC), summing to 52 min.", "BoltzTraP2, band interpolation and Boltzmann transport (62 atoms, 24 bands, 305 irreducible k-points): 6 s on 4 vCPUs (AMD EPYC).", "Together these used 14 vCPU-hours."]}}